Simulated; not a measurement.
{"formula": "BaAu11In", "space_group": "C2/m", "property": "plasma frequency and Fermi velocity", "method": {"name": "r²SCAN", "program": "The DFT code and BoltzTraP2 26.3.1", "known_error": "In our tests on 28 metals, its plasma frequencies missed the measured ones by 13% in the median and were mostly too high, most of all in the magnets Fe and FeSn, at 1.7 and 2.6 times the measured."}, "notes": ["BoltzTraP2 interpolated the bands from 13210 irreducible k-points. The sums over the Fermi surface are at 300 K, without spin–orbit coupling. The plasma frequency is Drude's, unscreened. All electrons are taken to have one mean free path λ, which isn't calculated. Correlations that make electrons heavier are left out."], "values": {"plasma_frequency_eV": 4.66, "rms_fermi_velocity_1e5_m_per_s": 7.75, "resistivity_times_mean_free_path_1e-16_ohm_m2": 18.6, "lowest_plasma_frequency_eV": 3.91, "highest_plasma_frequency_eV": 5.27, "resistivity_times_mean_free_path_along_best_axis_1e-16_ohm_m2": 15.0, "resistivity_times_mean_free_path_along_worst_axis_1e-16_ohm_m2": 24.4}, "structure": {"cell": {"a": 5.599, "b": 12.821, "c": 7.729, "beta": 109.55}, "sites": [["Ba", "2a", 0, 0, 0], ["Au", "2c", 0, 0, 0.5], ["Au", "4e", 0.25, 0.25, 0], ["Au", "8j", 0.0988, 0.3897, 0.2222], ["Au", "8j", 0.1529, 0.1793, 0.3456], ["In", "2d", 0, 0.5, 0.5]], "relaxed_in": "r²SCAN", "starting_structure": "a calculated one from the Alexandria database"}, "ground_state": {"method": "r²SCAN", "program": "dft", "energy_above_hull_meV_per_atom": 21, "magnetic_order": "none"}, "notes_on_the_results": {"notes": ["The plasma frequency is 5.27 eV at 2° from [10−1], 4.70 along b and 3.91 at 21° from [101], with a root mean square of 4.66. On their own k-mesh, these sums have 0.28 states per eV and atom at the Fermi level.", "The resistivity times λ is 15.0 × 10⁻¹⁶ Ω m² at 3° from [10−1], 18.7 along b and 24.4 at 16° from [101], with a harmonic mean of 18.6."]}, "run_times": {"this_property": ["r²SCAN single point with band energies, 34 runs (13 atoms, 192 k-points): from 22 s (bands at 320 k-points) to 2.2 min (bands at 777 k-points) on 16 vCPUs, summing to 34 min.", "BoltzTraP2, band interpolation and Boltzmann transport, 4 runs (13 atoms): from 4 s (4 bands, 97 irreducible k-points) to 17 s (5 bands, 1,845 irreducible k-points) on 4 vCPUs (Intel Xeon), summing to 35 s.", "BoltzTraP2, band interpolation and Boltzmann transport, 2 runs (13 atoms, 5 bands): 75 s (4,736 irreducible k-points) and 8.6 min (13,210 irreducible k-points) on 32 vCPUs.", "Together these used 14 vCPU-hours."]}}